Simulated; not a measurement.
{"formula": "Fe2RhPt4Cu", "space_group": "P4mm", "property": "Bader charges", "method": {"name": "r²SCAN, with Bader's analysis of the density", "program": "our DFT code", "known_error": "In our tests on over 100 crystals, our DFT code's and VASP's mean charges of an element differed by 0.01 e in the median, and by about 0.3 e at most, in perchlorates, where our DFT code's match a calculation with all the electrons."}, "notes": ["Sites are numbered by element in the order of the structure's list, and are given only where an element's atoms differ by 0.05 e or more.", "A Bader charge is not an oxidation state: in a salt it's usually smaller, and in an alloy it also counts how the atoms share the space.", "Our own script averages the atoms' charges, and gives any maximum of the density on a bond between two like atoms of a non-metal or metalloid to those atoms.", "Electrons between the atoms, as in an electride, count as an atom's unless the density has a maximum there.", "The values leave out spin–orbit coupling.", "The remaining notes are on the crystal's structure and ground state.", "r²SCAN puts the magnetic metals Cr, Fe and Co too low in energy beside many of their compounds, so one that has been made can seem unstable, most of all where that element is among its competing phases.", "The magnetic orders were compared without spin–orbit coupling, which is strong on Rh, and can change which is lowest.", "r²SCAN can give a metal moments that are too large, or that the real one lacks, and can choose the wrong order."], "structure": {"cell": {"a": 2.734, "c": 14.985}, "sites": [["Fe", "1a", 0, 0, 0], ["Fe", "1a", 0, 0, 0.249], ["Rh", "1a", 0, 0, 0.5067], ["Pt", "1b", 0.5, 0.5, 0.1246], ["Pt", "1b", 0.5, 0.5, 0.3722], ["Pt", "1b", 0.5, 0.5, 0.6357], ["Pt", "1b", 0.5, 0.5, 0.8788], ["Cu", "1a", 0, 0, 0.7563]], "relaxed_in": "r²SCAN", "starting_structure": "a calculated one, made by putting other elements into a structure from the Materials Project or the Crystallography Open Database and relaxing it with the learned potential PET-OMat"}, "values": {"mean_charges_e": {"Fe": 0.8, "Rh": 0.21, "Pt": -0.55, "Cu": 0.37}, "charges_of_unlike_sites_e": {"Pt1": -0.77, "Pt2": -0.5, "Pt3": -0.31, "Pt4": -0.59}, "mean_basin_volumes_Å3": {"Fe": 9.9, "Rh": 13.7, "Pt": 17.0, "Cu": 10.3}}, "ground_state": {"method": "r²SCAN", "program": "our DFT code", "energy_above_hull_meV_per_atom": 67, "magnetic_order": "ferromagnetic"}, "run_times": {"this_property": ["Our DFT code, r²SCAN single point with Bader charges (8 atoms, 784 k-points, spin-polarised): 2.6 min on 4 vCPUs (AMD EPYC)."]}}